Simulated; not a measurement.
{"material": "amorphous Zr₅₁Nb₄₉ oxide", "family": "amorphous high-κ oxides", "design": {"base": "Zr", "second": "Nb", "second_percent": 49, "third": null, "third_percent": 0, "fourth": null, "fourth_percent": 0, "nitrogen": 0}, "nominal_atomic_percent": {"Nb": 15.1, "O": 69.18, "Zr": 15.72}, "method": "One cell of this glass, which learned potentials quenched from the melt and DFT then relaxed. One cell's values scatter about the glass's. Springs kept the hot anions from pairing. So fast a quench leaves more disorder than a real glass has, and the composition may really crystallise or unmix. VASP then calculated the cells in r²SCAN+rVV10 at one k-point, without spin. A cell counts as relaxed if no force is over 0.15 eV/Å. A learned potential proposes how the ions follow a strain or a field, and directions in which it slides are pinned. That can leave one cell's modulus a fifth too high. The moduli are Voigt's averages, an upper bound. Neighbours are counted within 1.32 times the cation's usual distance to its three nearest anions, and their means are over the cations. The mean bond length averages each kind of bond's median. The formation energy is from the elements' crystals and molecules, whose runs had their own cutoff and k-meshes, with no correction. The electrons' responses are plain r²SCAN's. The spectrum is of independent electrons on a finer mesh, with the empty bands raised by HSE06's shift. Tauc's line is fitted where α is 30,000 to 200,000 per cm, and no gap is given where it ends well below the cells' lowest transitions. The index is at 633 nm, from ε∞ in a finite field, with that spectrum's dispersion.", "check_against_measurements": {"summary": "Against measurements on dense films and bulk glasses of oxides and oxynitrides, this method's mean error, and its root-mean-square error in a change, were: density 1% low and 5% (45 cases); Young's modulus 18% low and 21% (29 cases); index 1% high and 3% (34 cases); dielectric constant κ 3% low and 37% (76 cases); Tauc gap 13% low and 23% (31 cases, and 1 with no value). Over amorphous materials of all sorts, they were 1% high and 2% for 50 bond lengths, and 1% high and 13% for 53 coordination numbers. No formation energy or thermal conductivity was compared.", "properties": {"density": {"bar": "met", "least_change_taken_as_resolved": "12%"}, "Young's modulus": {"bar": "missed, with an error in a change of 21% (23% among films), against a bar of 11% and 64% for predicting no change", "least_change_taken_as_resolved": "26%"}, "refractive index": {"bar": "missed, with an error in a change of 4.1% among films, against a bar of 3.5% and 19% for predicting no change", "least_change_taken_as_resolved": "7%"}, "dielectric constant κ": {"bar": "missed, with an error in a change of 37% (45% among films), against a bar of 15% and 90% for predicting no change", "least_change_taken_as_resolved": "57%"}, "Tauc gap": {"bar": "missed, with an error in a change of 23%, against a bar of 9% and 39% for predicting no change", "least_change_taken_as_resolved": "26%"}, "mean bond length": {"bar": "missed, with an error in a change of 2.7% among films, against a bar of 2% and 22% for predicting no change", "least_change_taken_as_resolved": "4%"}, "mean coordination number": {"bar": "missed, with an error in a change of 13% (15% among films), against a bar of 10% and 69% for predicting no change", "least_change_taken_as_resolved": "17%"}}}, "known_limit": "In the comparison with measurements, five of nine films with much La or Zr had a calculated κ of 1.6 to 1.8 times the measured one, though two of LaLuO₃ had a third too little. So a rise in κ that comes from adding either may not be real.", "atoms_in_the_cell": {"Nb": 16, "O": 72, "Zr": 16}, "density_g_per_cm3": 4.971, "youngs_modulus_gpa": 99.022, "mean_coordination": 6.25, "mean_bond_length_angstrom": 2.071, "formation_energy_ev_per_atom": -3.222, "bulk_modulus_gpa": 87.429, "shear_modulus_gpa": 37.759, "failures": [], "structure_from_the_learned_potential": {"cubic_cell_side_angstrom": 11.098, "positions_angstrom": {"Nb": [[2.901, 9.553, 1.268], [6.953, 6.503, 5.004], [5.759, 9.971, 9.971], [1.222, 3.96, 7.166], [7.332, 9.935, 7.114], [2.346, 7.137, 5.365], [8.006, 6.932, 9.793], [6.568, 5.083, 1.016], [4.009, 1.489, 6.918], [1.897, 4.083, 10.846], [10.822, 8.723, 10.732], [0.123, 2.631, 4.135], [9.939, 2.946, 10.421], [6.85, 1.816, 5.736], [2.12, 9.558, 7.808], [6.288, 1.853, 0.805]], "O": [[4.285, 9.504, 11.023], [8.211, 5.289, 2.087], [10.551, 4.196, 2.985], [1.127, 10.078, 9.353], [0.687, 2.45, 0.077], [2.983, 0.443, 8.192], [0.031, 10.343, 3.253], [9.772, 1.751, 3.057], [5.341, 9.738, 8.1], [6.877, 6.978, 0.684], [6.542, 7.889, 9.107], [7.311, 4.686, 4.63], [7.193, 9.48, 0.048], [10.836, 5.131, 7.083], [8.737, 6.429, 5.809], [6.901, 4.868, 7.522], [9.628, 7.369, 2.552], [2.414, 5.806, 6.821], [9.112, 6.718, 8.378], [3.187, 0.928, 5.426], [6.912, 7.393, 3.465], [3.156, 3.221, 7.028], [4.712, 1.559, 1.77], [9.411, 7.283, 0.048], [7.468, 5.186, 10.171], [5.908, 3.54, 10.873], [2.738, 5.869, 10.976], [0.006, 4.748, 10.9], [5.611, 0.666, 10.409], [1.241, 3.643, 5.298], [10.046, 8.939, 5.016], [9.734, 9.494, 9.526], [11.092, 1.02, 5.118], [2.51, 3.896, 1.594], [7.524, 1.728, 4.031], [1.915, 4.584, 8.954], [3.343, 8.311, 8.838], [8.085, 0.021, 5.821], [10.355, 0.997, 10.022], [0.74, 2.445, 8.141], [0.47, 6.901, 5.048], [1.031, 7.951, 7.52], [1.406, 10.318, 6.333], [6.763, 3.299, 2.061], [1.975, 8.806, 4.197], [2.926, 2.526, 10.423], [8.069, 9.848, 3.141], [1.583, 1.766, 3.176], [5.706, 0.496, 6.553], [2.293, 0.225, 0.26], [7.867, 2.568, 7.091], [5.308, 2.891, 5.642], [3.445, 8.424, 6.355], [8.894, 9.069, 7.258], [4.415, 5.96, 8.468], [4.972, 5.386, 1.827], [5.212, 6.225, 5.895], [9.615, 9.715, 0.927], [7.502, 10.723, 8.871], [3.514, 7.937, 1.907], [9.549, 3.408, 5.171], [8.028, 1.988, 10.204], [0.711, 7.324, 9.994], [0.933, 6.466, 2.171], [7.647, 0.717, 1.23], [3.022, 10.796, 2.662], [9.237, 3.795, 8.835], [9.22, 3.413, 0.904], [1.112, 9.032, 1.083], [6.587, 8.324, 6.251], [5.299, 2.819, 8.222], [3.114, 6.141, 4.062]], "Zr": [[7.031, 3.373, 9.054], [8.67, 11.009, 10.601], [1.669, 10.942, 4.37], [5.029, 7.718, 7.545], [9.287, 11.041, 4.044], [2.783, 1.723, 1.516], [8.483, 3.462, 3.193], [4.813, 4.536, 7.083], [1.412, 1.061, 9.689], [8.043, 8.4, 1.789], [2.283, 6.6, 8.966], [0.103, 8.286, 3.427], [8.89, 4.478, 6.757], [2.998, 5.999, 2.013], [10.288, 5.578, 1.562], [10.201, 7.647, 6.584]]}}, "structure_relaxed_by_dft": {"cubic_cell_side_angstrom": 11.103, "positions_angstrom": {"Nb": [[2.914, 9.562, 1.322], [6.937, 6.508, 4.988], [5.742, 9.935, 9.969], [1.232, 3.955, 7.205], [7.283, 9.963, 7.088], [2.333, 7.135, 5.363], [8.029, 6.982, 9.814], [6.586, 5.083, 0.963], [4.02, 1.464, 6.999], [1.893, 4.049, 10.859], [10.869, 8.794, 10.697], [0.111, 2.657, 4.147], [9.955, 2.911, 10.418], [6.847, 1.843, 5.705], [2.111, 9.525, 7.815], [6.298, 1.85, 0.788]], "O": [[4.276, 9.507, 11.041], [8.27, 5.282, 2.003], [10.581, 4.194, 2.919], [1.103, 10.026, 9.414], [0.695, 2.412, 0.122], [2.951, 0.405, 8.234], [0.065, 10.39, 3.248], [9.792, 1.75, 3.073], [5.293, 9.756, 8.089], [6.879, 6.984, 0.666], [6.52, 7.921, 9.112], [7.295, 4.724, 4.558], [7.208, 9.462, 0.042], [10.854, 5.118, 7.119], [8.713, 6.447, 5.83], [6.894, 4.872, 7.506], [9.651, 7.389, 2.577], [2.4, 5.808, 6.835], [9.11, 6.754, 8.384], [3.192, 0.918, 5.497], [6.93, 7.401, 3.444], [3.161, 3.202, 7.073], [4.718, 1.578, 1.754], [9.424, 7.292, 0.066], [7.487, 5.217, 10.15], [5.928, 3.536, 10.839], [2.73, 5.858, 10.993], [11.101, 4.695, 10.9], [5.638, 0.637, 10.415], [1.242, 3.624, 5.345], [10.066, 8.989, 4.983], [9.674, 9.455, 9.501], [11.093, 1.052, 5.152], [2.521, 3.898, 1.599], [7.522, 1.768, 4.005], [1.949, 4.584, 8.982], [3.336, 8.292, 8.87], [8.067, 0.051, 5.803], [10.374, 0.958, 10.054], [0.726, 2.46, 8.227], [0.468, 6.932, 5.035], [0.986, 7.953, 7.566], [1.392, 10.307, 6.358], [6.771, 3.315, 2.028], [2.004, 8.825, 4.204], [2.918, 2.496, 10.444], [8.092, 9.878, 3.099], [1.596, 1.797, 3.22], [5.714, 0.506, 6.542], [2.289, 0.201, 0.298], [7.894, 2.597, 7.047], [5.309, 2.914, 5.629], [3.406, 8.43, 6.403], [8.856, 9.093, 7.213], [4.422, 5.943, 8.478], [4.988, 5.389, 1.774], [5.194, 6.227, 5.898], [9.676, 9.719, 0.895], [7.472, 10.708, 8.849], [3.547, 7.939, 1.929], [9.566, 3.489, 5.141], [8.036, 1.95, 10.14], [0.688, 7.296, 10.073], [0.96, 6.499, 2.171], [7.655, 0.711, 1.207], [3.034, 10.826, 2.699], [9.231, 3.804, 8.837], [9.193, 3.276, 0.881], [1.125, 9.019, 1.143], [6.557, 8.329, 6.25], [5.32, 2.768, 8.206], [3.096, 6.128, 4.063]], "Zr": [[7.05, 3.374, 9.036], [8.652, 11.001, 10.576], [1.678, 10.977, 4.402], [5.02, 7.704, 7.564], [9.306, 11.042, 4.059], [2.776, 1.723, 1.551], [8.507, 3.481, 3.146], [4.801, 4.532, 7.069], [1.405, 1.019, 9.731], [8.055, 8.396, 1.787], [2.256, 6.598, 9.019], [0.144, 8.331, 3.377], [8.907, 4.499, 6.779], [3.022, 5.997, 2.002], [10.332, 5.644, 1.541], [10.174, 7.7, 6.555]]}}, "run_times": ["melt and quench on the learned potential PET-MAD-S 1.6 (with VASP's single points, to correct its pressure), 6 runs (97 to 104 atoms): 6,496 to 9,481 s each on 4 vCPUs (AMD EPYC).", "r²SCAN+rVV10 relaxation in VASP, 6 runs (97 to 104 atoms): 423 to 1,156 s each on 16 vCPUs (AMD EPYC, Intel Xeon).", "r²SCAN response to a field in VASP, 4 runs (97 to 104 atoms): 2,808 to 4,206 s each on 16 vCPUs (AMD EPYC).", "r²SCAN+rVV10 force constants in VASP, 4 runs (97 to 104 atoms): 559 to 879 s each on 16 vCPUs (AMD EPYC, Intel Xeon).", "r²SCAN+rVV10 elastic constants in VASP, 6 runs (97 to 104 atoms): 900 to 1,486 s each on 16 vCPUs (AMD EPYC, Intel Xeon).", "HSE06 levels in VASP, 4 runs (97 to 104 atoms): 270 to 340 s each on 16 vCPUs (AMD EPYC, Intel Xeon).", "r²SCAN optical spectrum in VASP, 4 runs (97 to 104 atoms): 710 to 1,347 s each on 16 vCPUs (AMD EPYC)."]}